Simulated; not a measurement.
{"formula": "K3Na2ReO6", "space_group": "C2/m", "property": "effective masses", "method": {"name": "r²SCAN without spin–orbit coupling or phonons, as the bare bands' conductivity masses, averaged over each edge's carriers at 300 K", "program": "The DFT code and BoltzTraP2 26.3.1", "known_error": "We have no test on bands as narrow as its holes', whose masses depend strongly on the functional, and whose real carriers often hop as small polarons, while in our tests the electrons' masses of 12 semiconductors were 8% off HSE06's."}, "notes": ["A carrier's mass is the harmonic mean over directions.", "The distance to the next band is the least at one k-point, among the states within 0.1 eV of the edge.", "Spin–orbit coupling on its heavy atoms can change the masses markedly.", "Coordinates of k are in the reciprocal axes of the conventional cell.", "The remaining notes are on the crystal's structure and ground state.", "The gap in r²SCAN is typically 20 to 30% too narrow, by our tests."], "structure": {"cell": {"a": 5.822, "b": 10.031, "c": 6.163, "beta": 108.08}, "sites": [["K", "2a", 0, 0, 0], ["K", "4g", 0, 0.3228, 0], ["Na", "4h", 0, 0.1658, 0.5], ["Re", "2d", 0, 0.5, 0.5], ["O", "4i", 0.2977, 0, 0.6888], ["O", "8j", 0.196, 0.3658, 0.6838]], "relaxed_in": "r²SCAN", "starting_structure": "a calculated one from the Open Quantum Materials Database"}, "values": {"electron_mass_mₑ": 1.7, "electron_masses_by_direction_mₑ": {"at 8° from the normal to the bc plane": 1.4, "along b": 1.6, "at 8° from c": 2.3}, "electron_density_of_states_mass_mₑ": 2.7, "effective_density_of_conduction_states_at_300_K_per_cm3": 1.1e+20, "conduction_bottom_at": "zone-boundary point k = (0, 1, 0)", "distance_to_the_next_conduction_band_eV": 0.28, "hole_mass_mₑ": 7.2, "hole_masses_by_direction_mₑ": {"along [101]": 3.8, "along b": 12, "at 2° from [10−1]": 15}, "hole_density_of_states_mass_mₑ": 11, "effective_density_of_valence_states_at_300_K_per_cm3": 8.6e+20, "valence_top_at": "zone-boundary point k = (0, 1, 0.5)", "distance_to_the_next_valence_band_eV": 0.0}, "ground_state": {"method": "r²SCAN", "program": "dft", "energy_above_hull_meV_per_atom": 9, "magnetic_order": "none"}, "run_times": {"this_property": ["r²SCAN single point with band energies, 5 runs (12 atoms, 63 k-points): from 7 s (bands at 320 k-points) to 18 s (bands at 308 k-points) on 16 vCPUs, summing to 63 s.", "BoltzTraP2, band interpolation and Boltzmann transport (12 atoms, 9 bands, 537 irreducible k-points): 10 s on 4 vCPUs (AMD EPYC).", "Together these used 17 vCPU-minutes."]}}